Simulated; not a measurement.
{"formula": "PaIBr", "space_group": "C2/m", "property": "effective masses", "method": {"name": "r²SCAN+rVV10 without spin–orbit coupling or phonons, as the bare bands' conductivity masses, averaged over each edge's carriers at 300 K", "program": "The DFT code and BoltzTraP2 26.3.1"}, "notes": ["The layers lie in the bc plane.", "A carrier's mass is the harmonic mean over directions.", "The distance to the next band is the least at one k-point, among the states within 0.1 eV of the edge.", "The moments are held in their order, which a real crystal may have lost at 300 K. Another order, even of nearly the same energy, can halve or double a heavy mass.", "In reality an actinide's 5f bands are much changed by spin–orbit coupling and by correlation, which are left out, so the figures for any edge that is made of them are only a rough guide.", "The remaining notes are on the crystal's structure and ground state.", "Few compounds of Pa have been made, so a missing competing phase is likelier than usual.", "A partly filled 5f shell has several states in r²SCAN, and a calculation can end in one that is up to 0.1 eV per atom above the lowest, with another gap and another ranking of the magnetic orders.", "r²SCAN puts the filled 5f levels of protactinium too high and the empty ones too low, so the real gap may be much wider than r²SCAN's, as it was by 1.5 to 2 eV in our tests of three dioxides.", "r²SCAN+rVV10 can choose the wrong magnetic order, or give one to a crystal that really has none."], "caution": "Some of these results are doubtful; see the notes after them.", "values": {"electron_mass_mₑ": 6.5, "electron_masses_by_direction_mₑ": {"along b": 3.3, "at 9° from the normal to the ab plane": 7.3, "at 9° from a": 41}, "electron_mass_within_layers_mₑ": 4.6, "electron_density_of_states_mass_mₑ": 13, "effective_density_of_conduction_states_at_300_K_per_cm3": 1.2e+21, "distance_to_the_next_conduction_band_of_its_spin_eV": 0.01, "hole_mass_mₑ": 2.5, "hole_masses_by_direction_mₑ": {"along c": 1.9, "along b": 2.3, "normal to the bc plane": 4.2}, "hole_mass_within_layers_mₑ": 2.1, "hole_density_of_states_mass_mₑ": 4.7, "effective_density_of_valence_states_at_300_K_per_cm3": 2.6e+20, "distance_to_the_next_valence_band_of_its_spin_eV": 0.0}, "structure": {"cell": {"a": 16.551, "b": 3.732, "c": 6.456, "beta": 110.54}, "sites": [["Pa", "4i", 0.25, 0, 0.2396], ["I", "4i", 0.3958, 0, 0.7147], ["Br", "4i", 0.1158, 0, 0.7949]], "relaxed_in": "r²SCAN+rVV10", "starting_structure": "a calculated one from the Alexandria database"}, "ground_state": {"method": "r²SCAN+rVV10", "program": "dft", "energy_above_hull_meV_per_atom": 66, "magnetic_order": "antiferromagnetic"}, "notes_on_the_results": {"notes": ["The magnetic cell is twice as large as the crystal's primitive cell. That folds the bands, so the next band can be the same one, brought from another wavevector.", "The remaining notes are on the crystal's structure and ground state.", "The crystal's relaxation began in space group P-1 with 6 atoms in the primitive cell, and ended within 0.03 Å of the higher symmetry of space group C2/m.", "The ground state's moments on protactinium are the spins alone, without the orbital moments that spin–orbit coupling brings. The real moments on protactinium, and their order, may be quite different, or they may vanish."], "on_the_method": {"known_error": "We have no test on magnets or on bands as narrow as its electrons', whose masses depend strongly on the functional, and whose real carriers often hop as small polarons."}}, "run_times": {"this_property": ["r²SCAN+rVV10 single point with band energies, 6 runs (12 atoms, 120 k-points, spin-polarised): from 30 s (bands at 2 k-points) to 2.1 min (bands at 320 k-points) on 16 vCPUs (Intel Xeon), summing to 7.8 min.", "BoltzTraP2, band interpolation and Boltzmann transport (12 atoms, 18 bands, 618 irreducible k-points): 13 s on 4 vCPUs (AMD EPYC).", "Together these used 2.1 vCPU-hours."]}}